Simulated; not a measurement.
{"formula": "Sr3Pt4Si2", "space_group": "C2/m", "property": "Bader charges", "method": {"name": "r²SCAN, with Bader's analysis of the density", "program": "our DFT code", "known_error": "In our tests on over 100 crystals, our DFT code's and VASP's mean charges of an element differed by 0.01 e in the median, and by about 0.3 e at most, in perchlorates, where our DFT code's match a calculation with all the electrons."}, "notes": ["Sites are numbered by element in the order of the structure's list, and are given only where an element's atoms differ by 0.05 e or more.", "A Bader charge is not an oxidation state: in a salt it's usually smaller, and in an alloy it also counts how the atoms share the space.", "Our own script averages the atoms' charges, and gives any maximum of the density on a bond between two like atoms of a non-metal or metalloid to those atoms.", "Electrons between the atoms, as in an electride, count as an atom's unless the density has a maximum there.", "The values leave out spin–orbit coupling."], "values": {"mean_charges_e": {"Sr": 1.41, "Pt": -1.54, "Si": 0.98}, "charges_of_unlike_sites_e": {"Pt1": -1.71, "Pt2": -1.38}, "mean_basin_volumes_Å3": {"Sr": 18.9, "Pt": 29.7, "Si": 14.2}}, "structure": {"cell": {"a": 11.59, "b": 4.211, "c": 9.014, "beta": 112.09}, "sites": [["Sr", "2a", 0, 0, 0], ["Sr", "4i", 0.3911, 0, 0.3073], ["Pt", "4i", 0.1639, 0, 0.4233], ["Pt", "4i", 0.2782, 0, 0.924], ["Si", "4i", 0.3291, 0, 0.6949]], "relaxed_in": "r²SCAN", "starting_structure": "a calculated one from the Alexandria database"}, "ground_state": {"method": "r²SCAN", "program": "our DFT code", "energy_above_hull_meV_per_atom": 47, "magnetic_order": "none"}, "run_times": {"this_property": ["Our DFT code, r²SCAN single point with Bader charges (9 atoms, 480 k-points): 19 s on 16 vCPUs (AMD EPYC)."]}}